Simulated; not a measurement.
{"formula": "C10H19Cl2N5O2", "space_group": "P2_1", "property": "band gap", "method": {"name": "HSE06, without phonons or spin–orbit coupling, but for the values that name the coupling", "program": "dft", "known_error": "In our tests on crystals of molecules or rare-gas atoms, HSE06's gap was 2 to 4.6 eV narrower than our G₀W₀'s and 3.8 narrower than one measured band gap, though 0.3 above one edge of absorption."}, "notes": ["Coordinates of k are in the reciprocal axes of the conventional cell."], "structure": {"cell": {"a": 7.462, "b": 7.329, "c": 13.774, "beta": 105.79}, "sites": [["C", "2a", 0.0245, 0, 0.1529], ["C", "2a", 0.1191, 0.3546, 0.8726], ["C", "2a", 0.1566, 0.2171, 0.814], ["C", "2a", 0.2098, 0.5443, 0.4378], ["C", "2a", 0.2222, 0.9274, 0.1628], ["C", "2a", 0.2602, 0.605, 0.2059], ["C", "2a", 0.279, 0.5787, 0.5506], ["C", "2a", 0.292, 0.3998, 0.608], ["C", "2a", 0.2962, 0.4576, 0.2864], ["C", "2a", 0.3438, 0.182, 0.967], ["H", "2a", 0.008, 0.6076, 0.9041], ["H", "2a", 0.0212, 0.0616, 0.2246], ["H", "2a", 0.0128, 0.6453, 0.563], ["H", "2a", 0.0945, 0.1817, 0.7361], ["H", "2a", 0.1389, 0.8258, 0.542], ["H", "2a", 0.1564, 0.3328, 0.5918], ["H", "2a", 0.1913, 0.7274, 0.6566], ["H", "2a", 0.1701, 0.374, 0.2708], ["H", "2a", 0.2341, 0.8755, 0.0906], ["H", "2a", 0.2425, 0.4079, 0.0305], ["H", "2a", 0.2875, 0.8108, 0.309], ["H", "2a", 0.3228, 0.0377, 0.1874], ["H", "2a", 0.3421, 0.4253, 0.6888], ["H", "2a", 0.3416, -0.01, 0.8525], ["H", "2a", 0.3879, 0.3085, 0.5849], ["H", "2a", 0.4142, 0.6468, 0.5692], ["H", "2a", 0.4085, 0.3724, 0.2744], ["H", "2a", 0.4512, 0.1332, 0.0312], ["H", "2a", 0.4779, 0.5189, 0.4325], ["O", "2a", 0.0416, 0.5342, 0.3961], ["O", "2a", 0.2235, 0.5592, 0.1159], ["N", "2a", 0.1448, 0.7027, 0.5793], ["N", "2a", 0.238, 0.3286, 0.9675], ["N", "2a", 0.2702, 0.7791, 0.235], ["N", "2a", 0.2959, 0.1134, 0.8743], ["N", "2a", 0.3423, 0.5186, 0.39], ["Cl", "2a", 0.2498, 0.0068, 0.438], ["Cl", "2a", 0.3594, 0.7318, 0.805]], "relaxed_in": "r²SCAN+rVV10", "starting_structure": "a measured one from the Crystallography Open Database"}, "values": {"band_gap_eV": 5.81, "gap_type": "direct", "valence_top_at": "zone-boundary point k = (0.5, 0, 0)", "conduction_bottom_at": "zone-boundary point k = (0.5, 0, 0)", "least_direct_gap_eV": 5.81, "band_gap_with_spin_orbit_eV": 5.81}, "ground_state": {"method": "r²SCAN+rVV10", "program": "dft", "energy_above_hull_meV_per_atom": 134, "band_gap_eV": 4.84, "magnetic_order": "none"}, "notes_on_the_results": {"notes": ["The valence bands are as high at the zone-boundary point k = (0.5, 0, −0.5), to within 0.01 eV.", "Spin–orbit coupling doesn't change the gap in r²SCAN on this structure, and so is taken not to change HSE06's."]}, "run_times": {"this_property": ["HSE06 single point with band energies (76 atoms, 12 k-points, bands at 7 k-points): 72 s on 32 vCPUs (Intel Xeon).", "r²SCAN single point, 2 runs (76 atoms): 15 s (12 k-points) and 21 s (60 k-points) on 16 vCPUs.", "r²SCAN single point with band energies, 2 runs (76 atoms, 12 k-points): 24 s (bands at 22 k-points) and 92 s (bands at 61 k-points) on 16 vCPUs.", "r²SCAN+SOC single point with band energies (76 atoms, 12 k-points, with a search for the band edges over many further k-points): 4.2 min on 16 vCPUs (AMD EPYC).", "Together these used 2.4 vCPU-hours.", "Of these, the runs added for a study of the band edges with spin–orbit coupling (methods run: r²SCAN, r²SCAN+SOC) used 1.8 vCPU-hours.", "A calculation may also rest on runs that weren't added for it."]}}